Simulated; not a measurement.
{"formula": "Hf4Zr3Ti", "space_group": "Pmm2", "property": "Bader charges", "method": {"name": "r²SCAN, with Bader's analysis of the density", "program": "our DFT code", "known_error": "In our tests on over 100 crystals, our DFT code's and VASP's mean charges of an element differed by 0.01 e in the median, and by about 0.3 e at most, in perchlorates, where our DFT code's match a calculation with all the electrons."}, "notes": ["Sites are numbered by element in the order of the structure's list, and are given only where an element's atoms differ by 0.05 e or more.", "A Bader charge is not an oxidation state: in a salt it's usually smaller, and in an alloy it also counts how the atoms share the space.", "Our own script averages the atoms' charges, and gives any maximum of the density on a bond between two like atoms of a non-metal or metalloid to those atoms.", "Electrons between the atoms, as in an electride, count as an atom's unless the density has a maximum there.", "The values leave out spin–orbit coupling."], "values": {"mean_charges_e": {"Hf": 0.21, "Zr": -0.28, "Ti": 0.02}, "charges_of_unlike_sites_e": {"Hf1": 0.22, "Hf2": 0.22, "Hf3": 0.22, "Hf4": 0.16, "Zr1": -0.23, "Zr2": -0.23, "Zr3": -0.39}, "mean_basin_volumes_Å3": {"Hf": 21.8, "Zr": 23.3, "Ti": 18.3}}, "structure": {"cell": {"a": 3.094, "b": 4.855, "c": 11.67}, "sites": [["Hf", "1a", 0, 0, 0], ["Hf", "1b", 0, 0.5, 0.3549], ["Hf", "1c", 0.5, 0, 0.4922], ["Hf", "1d", 0.5, 0.5, 0.8674], ["Zr", "1a", 0, 0, 0.7443], ["Zr", "1b", 0, 0.5, 0.6126], ["Zr", "1c", 0.5, 0, 0.2371], ["Ti", "1d", 0.5, 0.5, 0.114]], "relaxed_in": "r²SCAN", "starting_structure": "a calculated one from the Alexandria database"}, "ground_state": {"method": "r²SCAN", "program": "our DFT code", "energy_above_hull_meV_per_atom": 50, "magnetic_order": "none"}, "run_times": {"this_property": ["Our DFT code, r²SCAN single point with Bader charges (8 atoms, 462 k-points): 62 s on 4 vCPUs (AMD EPYC)."]}}